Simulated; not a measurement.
{"formula": "GeSi3", "space_group": "P-4m2", "property": "a dopant's or impurity's charge states, levels and formation energy", "of": {"defect": "Sr on Si's site", "site": ["Si", "2g", 0, 0.5, 0.2549]}, "series": ["Guests on Si's site in GeSi3 (P-4m2)", "Sr on Si's site in different crystals"], "results": {"r²SCAN": {"method": {"name": "r²SCAN supercell at one k-point, searched from several starting structures in PBEsol, corrected for its size, and set against HSE06's band edges, with the energies of the states that are stable or nearly so from a larger supercell of 96 atoms at four k-points", "program": "VASP 6.6.1 for the supercells and the alignment of the band edges, and our DFT code for the host's permittivities, gap in HSE06 and competing phases, with our own scripts for the search, the relaxations and the size correction", "known_error": "As it's run here, against 16 measured levels of s and p elements on a site (12 in Si or Ge), this method was 0.09 eV off on average, or 7% of the gap (34% at worst), where guessing mid-gap is 31% off. That passed our mark. It gave no value for 2 more. For impurities of all sorts it missed our pass mark in Ge, since it lacked over a fifth of the levels and it often mistook the change from one guest to another: 29 levels were 24% of the gap off on average, and mostly too high. The tests of the method as it's run here weren't blind: the calculation, and our rules for which values count, were refined after results on those cases had been seen, though nothing was fitted to them. Formation energies were checked only for 8 interstitial 3d metals in Si, and were 0.43 eV (16%) from measured ones on average, and mostly too low.", "formation_energies": "They are VASP's, all lowered by 0.01 eV, which is our DFT code's difference from it on single points at a charge of 0, each with its own elements. That is because VASP's PAW files here are lighter."}, "values": {"host_band_gap_in_HSE06_eV": 0.92, "stable_charges": [0, -1, -2], "further_charges_may_be_stable": true, "transition_levels": [{"charges": "0/-1", "above_valence_band_eV": 0.7, "below_conduction_band_eV": 0.22}, {"charges": "-1/-2", "above_valence_band_eV": 0.92, "below_conduction_band_eV": 0.0}], "formation_energy_with_fermi_level_at_valence_band_top_eV": {"+2": 4.83, "0": 4.59, "-1": 5.29, "-2": 6.21}, "formation_energy_with_fermi_level_in_mid_gap_eV": 4.59, "growth_for_these_energies": {"favours_the_defect": "most", "chemical_potentials_from_elements_at_0_K_eV": {"Sr": -1.68, "Si": 0.0}, "in_equilibrium_with": ["the phases into which the crystal would decompose, in its place", "elemental Ge", "elemental Si", "solid SrGe₂ from the Materials Project"]}, "unpaired_electrons": {"0": 0, "-1": 1, "-2": 0}, "capture_of_a_carrier": {"check_of_the_relaxation_energy": {"method": "r²SCAN in VASP, on its own structures, corrected for each cell's size", "in_the_first_supercell_at_one_k_point_eV": 0.06, "in_96_atoms_with_four_k_points_eV": 0.07}, "charge_before": -1, "captures": "hole", "zero_phonon_line_eV": 0.7, "relaxation_energy_eV": 0.06, "mean_phonon_energy_meV": null, "huang_rhys_factor": null, "classical_barrier_to_nonradiative_capture_eV": null, "emission_peak_if_radiative_eV": 0.64, "emission_width_at_300_K_eV": 0.14}}, "bader_charges": {"method": "Bader's partition of r²SCAN's density in our DFT code, on VASP's structures and spins, in units of e. They are usually much smaller than formal charges.", "doubt": "For this defect, or for many in silicon, our DFT code warned of the partition, or left some electrons in basins without a nucleus. So all these charges may be far off.", "by_the_cell's_charge": {"0": {"guest": 1.34, "atom_that_it_replaces": 0.17, "nearest_neighbours": [{"element": "Ge", "count": 2, "mean_charge": -0.6, "in_the_perfect_crystal": -0.37}, {"element": "Si", "count": 6, "mean_charge": -0.01, "in_the_perfect_crystal": 0.12}]}, "−1": {"guest": 1.35, "atom_that_it_replaces": 0.17, "nearest_neighbours": [{"element": "Ge", "count": 2, "mean_charge": -0.61, "in_the_perfect_crystal": -0.37}, {"element": "Si", "count": 6, "mean_charge": -0.02, "in_the_perfect_crystal": 0.12}]}, "−2": {"guest": 1.32, "atom_that_it_replaces": 0.17, "nearest_neighbours": [{"element": "Ge", "count": 2, "mean_charge": -0.41, "in_the_perfect_crystal": -0.37}, {"element": "Si", "count": 5, "mean_charge": -0.05, "in_the_perfect_crystal": 0.12}]}}}, "second_code": {"method": "Our DFT code repeated the stable states in r²SCAN as single points on VASP's structures and spins, with its own PAW files and its own energies of the elements. It then searched each for a lower electronic state, with the spin free and the atoms held. The structures, the band edges, any change in a larger supercell and any hydrogen-like estimate are taken from the first calculation, so those aren't checked.", "levels_above_valence_band": {"(0/−1)": {"VASP_eV": 0.7, "dft_eV": 0.69, "difference_as_percent_of_the_gap": -0.8}, "(−1/−2)": {"VASP_eV": 0.92, "dft_eV": 0.92, "difference_as_percent_of_the_gap": -0.4}}, "formation_energy_from_the_elements_in_mid_gap": {"VASP_eV": 2.93, "dft_eV": 2.92, "difference_as_percent": -0.5}, "search_by_charge": {"0": "It found no state more than 0.05 eV lower.", "−1": "It found no state more than 0.05 eV lower.", "−2": "It found no state more than 0.05 eV lower."}}, "g0w0": {"method": "Our DFT code ran G₀W₀ from r²SCAN, without spin–orbit coupling, on the host's own cell, with a k-mesh of 4×4×3, and on the defect's closed shells, with the supercell's 48 sites and one k-point. A closed shell's quasiparticle gives the level with the atoms held, and our own code corrects that for the cell's size, taking its charge as a point. VASP's energy of the relaxation that follows is added where an electron leaves, and subtracted where one arrives. A level that takes several electrons at once is the mean of its steps. These levels weren't converged in the cell's size or checked against measurements, and a d or f level can depend strongly on the functional from which G₀W₀ starts.", "host's_gap_eV": 1.05, "levels": {"(0/−1)": {"r²SCAN's_level_as_percent_of_HSE06's_gap": 76, "G₀W₀'s_level_above_its_valence_band_eV": 0.77, "as_percent_of_its_gap": 73, "steps": [{"from_charge": 0, "to_charge": -1, "G₀W₀'s_level_with_the_atoms_held_eV": 0.92, "r²SCAN's_relaxation_energy_eV": 0.06, "change_in_a_larger_supercell_eV": -0.09}]}, "(−1/−2)": {"r²SCAN's_level_as_percent_of_HSE06's_gap": 100, "G₀W₀'s_level_above_its_valence_band_eV": 1.01, "as_percent_of_its_gap": 96, "steps": [{"from_charge": -2, "to_charge": -1, "G₀W₀'s_level_with_the_atoms_held_eV": 0.9, "r²SCAN's_relaxation_energy_eV": 0.16, "change_in_a_larger_supercell_eV": -0.05}]}}}}, "HSE06": {"method": {"name": "HSE06 supercell at one k-point, with the atoms relaxed from where r²SCAN left them after a search in PBEsol, and corrected for its size, with r²SCAN's changes of energy in a larger supercell of 96 atoms at four k-points", "program": "Our DFT code, after the semilocal runs in VASP 6.6.1, with our own scripts for the search, the relaxations and the size correction", "known_error": "As it's run here, against 18 measured levels of s and p elements on a site (13 in Si or Ge), this method was 0.08 eV off on average, or 9% of the gap (36% at worst), and mostly too high, where guessing mid-gap is 32% off. That passed our mark. For impurities of all sorts it missed our pass mark in Ge, since it lacked over a fifth of the levels and it often mistook the change from one guest to another: 30 levels were 24% of the gap off on average, and mostly too high. The tests of the method as it's run here weren't blind: the calculation, and our rules for which values count, were refined after results on those cases had been seen, though nothing was fitted to them."}, "values": {"host_band_gap_eV": 0.91, "stable_charges": [1, 0, -1, -2], "transition_levels": [{"charges": "+1/0", "above_valence_band_eV": 0.24, "below_conduction_band_eV": 0.67}, {"charges": "0/-1", "above_valence_band_eV": 0.63, "below_conduction_band_eV": 0.29}, {"charges": "-1/-2", "above_valence_band_eV": 0.86, "below_conduction_band_eV": 0.06}], "capture_of_a_carrier": {"check_of_the_relaxation_energy": {"method": "r²SCAN in VASP, on its own structures, corrected for each cell's size", "in_the_first_supercell_at_one_k_point_eV": 0.06, "in_96_atoms_with_four_k_points_eV": 0.07}, "charge_before": -1, "captures": "hole", "zero_phonon_line_eV": 0.63, "relaxation_energy_eV": 0.05, "mean_phonon_energy_meV": null, "huang_rhys_factor": null, "classical_barrier_to_nonradiative_capture_eV": null, "emission_peak_if_radiative_eV": 0.57, "emission_width_at_300_K_eV": 0.12}}}, "DD-RSH-CAM": {"method": {"name": "DD-RSH-CAM supercell at one k-point, with the atoms relaxed from where r²SCAN left them after a search in PBEsol, and corrected for its size, with r²SCAN's changes of energy in a larger supercell of 96 atoms at four k-points", "program": "Our DFT code, after the semilocal runs in VASP 6.6.1, with our own scripts for the search, the relaxations and the size correction", "known_error": "As it's run here, against 16 measured levels of s and p elements on a site (13 in Si or Ge), this method was 0.10 eV off on average, or 10% of the gap (42% at worst), and mostly too high, where guessing mid-gap is 31% off. That passed our mark. It gave no value for 2 more. For impurities of all sorts it missed our pass mark in Ge, since it lacked over a fifth of the levels and it often mistook the change from one guest to another: 30 levels were 23% of the gap off on average, and mostly too high. The tests of the method as it's run here weren't blind: the calculation, and our rules for which values count, were refined after results on those cases had been seen, though nothing was fitted to them."}, "values": {"host_band_gap_eV": 0.86, "stable_charges": null, "transition_levels": [{"charges": "+1/0", "above_valence_band_eV": null, "below_conduction_band_eV": null}, {"charges": "0/-1", "above_valence_band_eV": 0.63, "below_conduction_band_eV": 0.23}, {"charges": "-1/-2", "above_valence_band_eV": 0.86, "below_conduction_band_eV": 0.0}], "capture_of_a_carrier": {"check_of_the_relaxation_energy": {"method": "r²SCAN in VASP, on its own structures, corrected for each cell's size", "in_the_first_supercell_at_one_k_point_eV": 0.06, "in_96_atoms_with_four_k_points_eV": 0.07}, "charge_before": -1, "captures": "hole", "zero_phonon_line_eV": 0.63, "relaxation_energy_eV": 0.05, "mean_phonon_energy_meV": null, "huang_rhys_factor": null, "classical_barrier_to_nonradiative_capture_eV": null, "emission_peak_if_radiative_eV": 0.58, "emission_width_at_300_K_eV": 0.12}}}}, "agreement": "The functionals r²SCAN and HSE06 agree that this defect can turn negative (an acceptor level), but not on whether it can also turn positive (a donor level): in r²SCAN it is stable at a charge of 0, −1 and −2; in HSE06 at +1, 0, −1 and −2. A level counts here however deep it is, and needn't dope the crystal. In r²SCAN a state at a disputed charge isn't counted, so that difference may not be real. Further charges may be stable in r²SCAN. The defect has no settled list of charges in DD-RSH-CAM. Of the levels that can be compared, (0/−1) differs most: r²SCAN, HSE06 and DD-RSH-CAM put it 76%, 69% and 73% of the way up their gaps, and differ by 7% of the gap. Levels that aren't settled in DD-RSH-CAM are left out of this comparison, and may differ more. These results aren't independent: the hybrids start from r²SCAN's structures and spins, or from each other's, and try no other charge, and r²SCAN takes HSE06's band edges.", "formation_energy_from_the_elements_in_mid_gap": {"about": "The guest comes from its element at 0 K, and any atom that it replaces returns to its own, so no compound limits their chemical potentials. The Fermi level is in the middle of HSE06's gap, and each method has its own lowest charge there. The elements have r²SCAN's structures and magnetic orders in each method, but for weak moments and moves worth under 0.05 eV, and any change that r²SCAN found in a larger supercell is added in each. Unless it's noted otherwise, the r²SCAN and rev-vdW-DF2 values are VASP's, shifted by our DFT code's difference from it on single points in r²SCAN. The HSE06 value comes from the same code and supercells as its levels, with no dispersion forces. The rev-vdW-DF2 value comes from single points in VASP on r²SCAN's structures and spins, at each charge within 0.5 eV of the lowest in r²SCAN. HSE06's and rev-vdW-DF2's formation energies haven't been checked against measurements.", "r²SCAN": {"program": "VASP, shifted towards our DFT code", "charge": 0, "energy_eV": 2.92}, "HSE06": {"program": "our DFT code", "charge": 0, "energy_eV": 3.17, "by_charge_with_fermi_level_at_valence_band_top_eV": {"+1": 2.93, "0": 3.17, "−1": 3.8, "−2": 4.66}}, "rev-vdW-DF2": {"program": "VASP, shifted towards our DFT code", "charge": 0, "energy_eV": 2.5}, "agreement": {"on_the_sign": "they agree", "spread_eV": 0.67, "spread_as_percent_of_the_mean_size": 23}}, "explaining_quantities": {"about": "These are for the first supercell, and the charges that came out stable, except those whose energy is only an estimate. Each functional relaxes from the last one's structure, and stops once it's predicted to gain under 8 meV more (16 in r²SCAN, after its first step), so distances may be a few hundredths of an Å off its own minimum, or still the last one's. One k-point can split bonds that should be equal, by as much as 6% for a soft centre in a narrow gap, and so a splitting of that size doesn't show a real distortion. A guest's move off its site may be false too. Orbitals are Kohn–Sham ones at the supercell's one k-point, which misses the band edges, and count from that functional's own valence-band top with no correction for the cell's charge, so they aren't transition levels. The nearest atoms needn't all be bonded.", "host_band_edges_on_r²SCAN's_structure_with_the_mean_potentials_aligned": {"r²SCAN": {"valence_band_top_eV": 0.0, "conduction_band_bottom_eV": 0.57}, "HSE06": {"valence_band_top_eV": -0.23, "conduction_band_bottom_eV": 0.69}}, "host_static_permittivity_in_r²SCAN_principal_values": [12.4, 12.4, 12.4], "r²SCAN": {"moments_and_shares": "within VASP's atomic spheres", "nearest_atoms_of_the_replaced_atom_Å": {"Si": [2.36, 2.36], "Ge": [2.39, 2.39]}, "by_charge": {"0": {"nearest_atoms_Å": {"Ge": [2.92, 3.03, 3.6], "Si": [2.93, 3.04, 3.24, 3.24, 3.37, 3.45, 3.57]}, "guest_off_its_site_Å": 1.09, "largest_move_of_a_host_atom_Å": 1.2, "the_cell's_moment_μB": 0, "highest_filled_orbital": {"eV": 0.07, "percent_on_the_guest": 8}, "lowest_empty_orbital": {"eV": 0.55, "percent_on_the_guest": 6}}, "-1": {"nearest_atoms_Å": {"Ge": [2.98, 2.98, 3.67], "Si": [3.0, 3.01, 3.3, 3.31, 3.34, 3.45, 3.65]}, "guest_off_its_site_Å": 1.03, "largest_move_of_a_host_atom_Å": 1.17, "the_cell's_moment_μB": 1, "moment_on_the_guest_μB": 0.03, "highest_filled_orbital": {"eV": 0.36, "percent_on_the_guest": 5}, "lowest_empty_orbital": {"eV": 0.75, "percent_on_the_guest": 5}}, "-2": {"nearest_atoms_Å": {"Si": [2.89, 2.92, 3.1, 3.35, 3.42], "Ge": [2.92, 2.95]}, "guest_off_its_site_Å": 1.02, "largest_move_of_a_host_atom_Å": 1.52, "the_cell's_moment_μB": 0, "highest_filled_orbital": {"eV": 0.22, "percent_on_the_guest": 10}, "lowest_empty_orbital": {"eV": 1.15, "percent_on_the_guest": 6}}}}, "HSE06": {"moments_and_shares": "Hirshfeld's and Voronoi's, in our DFT code", "nearest_atoms_of_the_replaced_atom_Å": {"Si": [2.36, 2.36], "Ge": [2.39, 2.39]}, "by_charge": {"+1": {"nearest_atoms_Å": {"Si": [2.9, 3.03, 3.24, 3.3, 3.41, 3.42], "Ge": [2.92, 3.1, 3.59]}, "guest_off_its_site_Å": 1.06, "largest_move_of_a_host_atom_Å": 1.12, "the_cell's_moment_μB": 1, "moment_on_the_guest_μB": 0.07, "highest_filled_orbital": {"eV": -0.09, "percent_on_the_guest": 5}, "lowest_empty_orbital": {"eV": 0.62, "percent_on_the_guest": 7}}, "0": {"nearest_atoms_Å": {"Si": [2.93, 2.99, 3.25, 3.25, 3.36, 3.47, 3.59], "Ge": [2.93, 3.0, 3.63]}, "guest_off_its_site_Å": 1.07, "largest_move_of_a_host_atom_Å": 1.18, "the_cell's_moment_μB": 0, "highest_filled_orbital": {"eV": 0.07, "percent_on_the_guest": 5}, "lowest_empty_orbital": {"eV": 0.83, "percent_on_the_guest": 4}}, "-1": {"nearest_atoms_Å": {"Ge": [3.0, 3.0, 3.65], "Si": [3.0, 3.02, 3.29, 3.3, 3.34, 3.45, 3.63]}, "guest_off_its_site_Å": 1.04, "largest_move_of_a_host_atom_Å": 1.18, "the_cell's_moment_μB": 1, "moment_on_the_guest_μB": 0.05, "highest_filled_orbital": {"eV": 0.41, "percent_on_the_guest": 4}, "lowest_empty_orbital": {"eV": 1.04, "percent_on_the_guest": 4}}, "-2": {"nearest_atoms_Å": {"Si": [2.89, 2.92, 3.11, 3.33, 3.39], "Ge": [2.94, 2.94]}, "guest_off_its_site_Å": 1.03, "largest_move_of_a_host_atom_Å": 1.53, "the_cell's_moment_μB": 0, "highest_filled_orbital": {"eV": 0.24, "percent_on_the_guest": 6}, "lowest_empty_orbital": {"eV": 1.52, "percent_on_the_guest": 3}}}}, "DD-RSH-CAM": {"moments_and_shares": "Hirshfeld's and Voronoi's, in our DFT code", "nearest_atoms_of_the_replaced_atom_Å": {"Si": [2.36, 2.36], "Ge": [2.39, 2.39]}, "by_charge": {"+1": {"is_settled": false, "nearest_atoms_Å": {"Si": [2.9, 3.03, 3.23, 3.28, 3.4, 3.4], "Ge": [2.92, 3.09, 3.57]}, "guest_off_its_site_Å": 1.08, "largest_move_of_a_host_atom_Å": 1.13, "the_cell's_moment_μB": 1, "moment_on_the_guest_μB": 0.07, "highest_filled_orbital": {"eV": -0.07, "percent_on_the_guest": 5}, "lowest_empty_orbital": {"eV": 0.59, "percent_on_the_guest": 6}}, "0": {"is_settled": false, "nearest_atoms_Å": {"Si": [2.93, 3.02, 3.23, 3.24, 3.35, 3.45, 3.57], "Ge": [2.93, 3.02, 3.6]}, "guest_off_its_site_Å": 1.11, "largest_move_of_a_host_atom_Å": 1.2, "the_cell's_moment_μB": 0, "highest_filled_orbital": {"eV": 0.05, "percent_on_the_guest": 5}, "lowest_empty_orbital": {"eV": 0.86, "percent_on_the_guest": 4}}, "-1": {"is_settled": false, "nearest_atoms_Å": {"Si": [3.0, 3.02, 3.27, 3.28, 3.32, 3.44, 3.6], "Ge": [3.01, 3.0, 3.63]}, "guest_off_its_site_Å": 1.07, "largest_move_of_a_host_atom_Å": 1.19, "the_cell's_moment_μB": 1, "moment_on_the_guest_μB": 0.05, "highest_filled_orbital": {"eV": 0.39, "percent_on_the_guest": 4}, "lowest_empty_orbital": {"eV": 1.02, "percent_on_the_guest": 4}}, "-2": {"is_settled": false, "nearest_atoms_Å": {"Si": [2.89, 2.91, 3.09, 3.33, 3.38], "Ge": [2.94, 2.94]}, "guest_off_its_site_Å": 1.05, "largest_move_of_a_host_atom_Å": 1.54, "the_cell's_moment_μB": 0, "highest_filled_orbital": {"eV": 0.21, "percent_on_the_guest": 6}, "lowest_empty_orbital": {"eV": 1.45, "percent_on_the_guest": 3}}}}}, "structure": {"host": {"relaxed_in": "r²SCAN", "relaxed_by": "our DFT code", "cell": {"a": 3.886, "c": 5.493}, "sites": [["Ge", "1a", 0, 0, 0], ["Si", "1c", 0.5, 0.5, 0.5], ["Si", "2g", 0, 0.5, 0.2549]], "starting_structure": "an ordered model of a disordered alloy, made by putting other elements into a structure from the Materials Project or the Crystallography Open Database and relaxing it with the learned potential PET-OMat"}, "defect_in_r²SCAN": {"supercell_vectors_Å": [[-3.886, -7.771, -5.493], [3.886, -7.771, 5.493], [-7.771, 3.886, 5.493]], "the_16_nearest_atoms_from_the_guest_by_charge_Å": {"0": [["Ge", 0.92, 1.87, -2.04], ["Si", -2.06, -0.74, 1.96], ["Ge", 0.84, -2.49, -1.51], ["Si", 2.69, -0.65, 1.25], ["Si", -3.15, -0.72, -0.13], ["Si", -1.18, 1.31, 2.72], ["Si", 0.85, 3.25, -0.12], ["Si", -1.15, 1.26, -3.01], ["Si", -1.11, 3.17, 1.23], ["Ge", -3.02, 1.26, -1.5], ["Si", -1.08, -2.73, 2.63], ["Si", 2.82, 1.24, 2.6], ["Si", -1.08, -2.7, -2.93], ["Ge", 0.87, 1.28, 3.99], ["Ge", -3.01, -2.67, -1.52], ["Si", 2.93, 1.24, -3.01]], "-1": [["Ge", 0.75, -2.49, -1.45], ["Ge", 0.81, 2.01, -2.05], ["Si", -2.13, -0.71, 1.99], ["Si", 2.63, -0.66, 1.32], ["Si", -3.22, -0.72, -0.09], ["Si", -1.24, 1.32, 2.76], ["Si", 0.77, 3.25, -0.04], ["Si", -1.24, 1.27, -2.96], ["Si", -1.2, 3.19, 1.31], ["Ge", -3.12, 1.26, -1.46], ["Si", -1.18, -2.7, 2.69], ["Si", 2.76, 1.23, 2.66], ["Si", -1.15, -2.71, -2.87], ["Si", 2.83, 1.22, -2.93], ["Ge", 0.8, 1.29, 4.04], ["Ge", -3.09, -2.67, -1.46]], "-2": [["Si", -1.99, 1.04, 1.83], ["Si", 2.09, 1.0, 1.78], ["Ge", 0.09, 2.72, -1.06], ["Ge", 0.1, -2.22, -1.93], ["Si", 0.11, -3.08, 0.38], ["Si", -1.92, -1.05, -2.53], ["Si", 2.11, -0.96, -2.51], ["Si", -1.89, -0.93, 3.07], ["Si", 2.1, -0.95, 3.05], ["Si", -1.81, -2.91, 1.73], ["Si", -3.81, 0.96, 0.37], ["Si", 2.05, -2.91, 1.71], ["Ge", -3.77, -0.99, -1.03], ["Si", 3.98, 0.99, 0.46], ["Ge", 3.96, -0.93, -0.96], ["Si", -1.81, 2.93, -2.48]]}}}, "notes": {"on all the methods": ["Charges from +2 to −2 were calculated, in a supercell of 48 atoms whose images lie 10.3 Å apart. There, at one mean-value k-point, away from Γ, VASP relaxed 95 defect structures with PBEsol, and then, with r²SCAN, the best at each charge that the defect held. A relaxation stops, often at its first step in the second functional, once it is predicted to gain under 4 meV more in the first or 8 meV in the second (16 after its first step), and that gain is counted. One that runs out of steps may have up to 50 meV left. The size correction (after Kumagai and Oba) uses a static permittivity of 12.4. Of the structures in PBEsol, 48 began from random distortions on the reported site, at charges of +1, 0, −1 and −2. Where PBEsol left other forms near the best there, the lowest few were relaxed in r²SCAN too. Last, two in PBEsol began from the best structure of a nearby charge. That stage, with its finds carried to nearby charges, lowered the first supercell's own state by 0.16 eV at −2. Since the first supercell's size can decide between close structures, seven more of them, at charges of 0, −1 and −2, were relaxed in r²SCAN in a larger one too. No clearly lower state came of that. That gave a lower state, in the first supercell by 0.29 eV at +2 (from 2 to 0 μB). Each of two sites of Si had its own search through the charges. The numbers here are for the site Si2, on which the defect costs least in r²SCAN, to within 0.05 eV, at a charge of 0.", "That near the conduction-band bottom, and at so high a charge, (−1/−2) may not lie in the gap at all, given the error of the correction for the cell's size.", "The levels on the other site are only for information, and are from r²SCAN's energies in the first supercell, counted from HSE06's valence-band top. On Si1 it costs 0.35 eV more in mid-gap, and has (+1/0) at 0.26 eV; (0/−1) at 0.79 eV.", "Only the nearest neighbours are listed, so longer bonds may be left out.", "An element's sites are numbered in the order in which the structure lists them.", "Every value leaves out spin–orbit coupling, which in r²SCAN narrows the host's gap by 0.04 eV (7%).", "The host was relaxed with its symmetry kept. On a coarser k-mesh that both codes took, VASP's gap with the supercell's PAW files differs from our DFT code's in HSE06 by +0.010 eV (+1.1%), and in DD-RSH-CAM by +0.031 eV (+3.5%).", "DD-RSH-CAM's share of exact exchange comes from the electronic permittivity in r²SCAN, and wasn't made self-consistent. Fitted to the screening in the random-phase approximation on r²SCAN's bands, its inverse range is 1.23 Å⁻¹.", "The search can still miss a lower structure. In 91 settled defects of a random sample, twelve further random starting structures at each charge that they held lowered the least energy at some Fermi level by over 0.1 eV in 11, in r²SCAN's first supercell. The median of those falls was 0.4 eV (17% of the gap), and the largest 1.9 eV. Counting unstable charges too, 27 of 424 states fell by over 0.1 eV. This record's values include no such further random structures.", "At a charge of −2, the stage with random starts replaced the search's earlier state, for a gain of under 0.5 eV. That earlier state may not have gone on to any larger supercell or hybrid, where it could be the lower. ", "To scale any error here, 0.1 eV is 11% of this crystal's gap in HSE06. The tests and other runs of ours that the methods' notes cite mostly used earlier builds of the programs."], "on r²SCAN": ["Aligned by the mean electrostatic potential, HSE06's valence-band top lies 0.23 eV below r²SCAN's, and its conduction-band bottom 0.12 eV above r²SCAN's, whose gap is 0.57 eV with the supercell's settings. Unless it is said below, a deep level stays put while those edges move, so its depth changes by that edge's shift.", "With r²SCAN, VASP also relaxed the states that are stable or nearly so in a larger supercell, of 96 atoms whose images lie 13.5 Å apart, and corrected them likewise. That changed their energies by +0.35 eV at +2, +0.34 eV at 0, +0.25 eV at −1 and +0.20 eV at −2. In that cell they and the perfect crystal were last relaxed with four k-points in place of one, which by itself changed their energies by up to 0.24 eV, except that a state with a trapped or a widely spread carrier kept one, and takes that change from a state without it. The results include those changes, while the structures and the relaxation that follows a capture are the first cell's. Any other charge takes the change of the nearest one that was repeated. Counting from the valence-band top, the first cell alone gave (0/−1) at 0.79 eV. A still larger cell might move the formation energy by up to as much again, either way.", "It isn't clear whether one of its orbitals shifts with a band edge from r²SCAN to HSE06, which leaves its donor level (between 0.62 and 0.92 eV below the conduction-band bottom) unsettled.", "At a charge of −2, it has 5 Si at 2.89 to 3.42 Å and 2 Ge at 2.94 Å, where Si had 2 Si at 2.36 Å and 2 Ge at 2.39 Å, and lies 1.0 Å off the site, and one Ge atom has moved 1.5 Å away from the defect's site. At a charge of −1, with one unpaired electron and 40% of the atoms' spin on one Ge, it has 2 Ge at 2.98 Å and 6 Si at 3.00 to 3.45 Å, where Si had 2 Si at 2.36 Å and 2 Ge at 2.39 Å, and lies 1.0 Å off the site, and one Si atom has moved 1.2 Å away from the defect's site. At a charge of 0, it has 2 Ge at 2.92 to 3.03 Å and 6 Si at 2.93 to 3.45 Å, where Si had 2 Si at 2.36 Å and 2 Ge at 2.39 Å, and lies 1.1 Å off the site, and one Si atom has moved 1.2 Å away from the defect's site.", "These energies put the crystal 8 meV per atom above its competing phases of other formulas, which is within the functional's error, so it is taken as level with them, which narrows the chemical potentials' range or fixes them.", "At a charge of −1 the defect can capture a hole from the valence-band top, which frees 0.70 eV. The atoms then move, by 1.9 amu^½ Å in mass-weighted distance, and give 0.06 eV to phonons, so the emission peaks at 0.64 eV. They relax too little within the cell for the phonons' energy to be told from noise, but by a classical estimate the band is 0.14 eV wide at half its height at 300 K. As it came, that energy is 26 meV, for a Huang–Rhys factor of 2.4, which is only for information. The two states' parabolas cross 1.6 eV up, which is the classical barrier to capture without light. Any error in HSE06's gap passes into these energies. With so little relaxation the barrier can't be told from noise either. In our tests of an earlier version of this method in GaN, emission peaks were 0.15 to 0.9 eV too low, or 4 to 26% of its gap.", "These further numbers aren't settled. A state at a charge of +1 isn't counted, since a carrier is too loosely held for this method to be trusted on its energy. If it is counted, then by r²SCAN's own states, at +2, +1, 0, −1 and −2, (+1/0) lies 0.07 eV above the valence-band top. A carrier in a wide orbital is counted from its band edge there, and moves with it from r²SCAN to HSE06. The energy of so spread a hole depends on the cell. At its one k-point, the perfect crystal's highest filled level lies 0.22 eV below the valence-band top.", "The supercell's shape and volume were held, and the strain around this Sr reaches its images, so the formation energies may be too high or too low.", "At a charge of +2, where it isn't stable, the last carriers may be the band's own, which only so small a cell holds near the defect. The level (−1/−2) lies inside r²SCAN's own conduction band, and would leave the gap if it moved with that edge to HSE06's. The charge −1 is stable by only 0.11 eV, which is within this method's error, so it may not be stable at all.", "The chemical potentials rest on energies at 0 K in r²SCAN, by our DFT code, of the elements, the host and any competing phases, each relaxed within its symmetry and searched for lower magnetic states in small cells. Those phases were picked from lists of known and predicted crystals by earlier calculations and learned potentials' estimates, so one may have been missed. Unmeasured cells that seem to be only the host with a little of the guest weren't counted."], "on HSE06": ["Our DFT code then relaxed the perfect cell and six of the defect's structures in HSE06, on the same lattice. The perfect cell's atoms hardly moved. The valence-band top and the gap of 0.91 eV are HSE06's by our DFT code for the crystal's own cell, whose atoms were relaxed likewise, but on a k-mesh and with its symmetry kept. That narrowed the gap by 0.01 eV.", "At each structure's end our DFT code searched for a lower electronic state, with the net spin free. The atoms were held in that search, so it can miss a state that is lower only once they have moved. For the states that count it found none more than 0.03 eV lower.", "With r²SCAN, VASP also relaxed the states that are stable or nearly so in a larger supercell, of 96 atoms whose images lie 13.5 Å apart, and corrected them likewise. That changed their energies by +0.35 eV at +2, +0.34 eV at 0, +0.25 eV at −1 and +0.20 eV at −2. In that cell they and the perfect crystal were last relaxed with four k-points in place of one, which by itself changed their energies by up to 0.24 eV, except that a state with a trapped or a widely spread carrier kept one, and takes that change from a state without it. HSE06 wasn't run in that cell, and its energies at those charges are given the same changes. Any other charge takes the change of the nearest one that was repeated.", "As the Fermi level rises through the gap, the defect's charge goes from +1 to 0, then −1, then −2. (+1/0) lies 0.24 eV above the valence-band top and 0.67 eV below the conduction-band bottom. (0/−1) lies 0.63 eV above the valence-band top and 0.29 eV below the conduction-band bottom. (−1/−2) lies 0.86 eV above the valence-band top and 0.06 eV below the conduction-band bottom.", "Counting from the valence-band top, the study from r²SCAN's energies, in HSE06's gap of 0.92 eV on r²SCAN's structure, has (0/−1) at 0.70 eV; (−1/−2) at 0.92 eV.", "At a charge of −2, it has 5 Si at 2.89 to 3.39 Å and 2 Ge at 2.94 Å, where Si had 2 Si at 2.36 Å and 2 Ge at 2.39 Å, and lies 1.0 Å off the site, and one Ge atom has moved 1.5 Å away from the defect's site. At a charge of −1, with one unpaired electron, it has 3 Ge at 3.00 to 3.65 Å and 7 Si at 3.00 to 3.63 Å, where Si had 2 Si at 2.36 Å and 2 Ge at 2.39 Å, and lies 1.0 Å off the site, and one Si atom has moved 1.2 Å away from the defect's site. At a charge of 0, it has 2 Ge at 2.93 to 3.00 Å and 6 Si at 2.93 to 3.47 Å, where Si had 2 Si at 2.36 Å and 2 Ge at 2.39 Å, and lies 1.1 Å off the site, and one Si atom has moved 1.2 Å away from the defect's site. At a charge of +1, with one unpaired electron and 47% of the atoms' spin on one Si and two Ge, it has 6 Si at 2.90 to 3.42 Å and 2 Ge at 2.92 to 3.10 Å, where Si had 2 Si at 2.36 Å and 2 Ge at 2.39 Å, and lies 1.1 Å off the site, and one Si atom has moved 1.1 Å away from the defect's site.", "The defect's own relaxation in HSE06 gained 0.02 eV at +2, 0.02 eV at +1, 0.01 eV at 0, 0.01 eV at −1 and 0.01 eV at −2.", "At a charge of −1 the defect can capture a hole from the valence-band top, which frees 0.63 eV. The atoms then move, by 1.9 amu^½ Å in mass-weighted distance, and give 0.05 eV to phonons, so the emission peaks at 0.57 eV. They relax too little within the cell for the phonons' energy to be told from noise, but by a classical estimate the band is 0.12 eV wide at half its height at 300 K. As it came, that energy is 25 meV, for a Huang–Rhys factor of 2.2, which is only for information. The two states' parabolas cross 1.5 eV up, which is the classical barrier to capture without light. Any error in HSE06's gap passes into these energies. With so little relaxation the barrier can't be told from noise either. This hybrid's light, as it's calculated here, wasn't checked against measurement.", "The charge −1 is stable by only 0.11 eV, which is within this method's error, so it may not be stable at all."], "on DD-RSH-CAM": ["Our DFT code then relaxed the perfect cell and six of the defect's structures in DD-RSH-CAM, on the same lattice. The perfect cell's atoms hardly moved. The valence-band top and the gap of 0.86 eV are DD-RSH-CAM's by our DFT code for the crystal's own cell, whose atoms were relaxed likewise, but on a k-mesh and with its symmetry kept. That narrowed the gap by 0.03 eV. DD-RSH-CAM's share of exact exchange falls from 100% at short range to 8% at long range, which is the inverse of the crystal's electronic permittivity, and is half way between at 0.4 Å.", "A carrier is widely spread in the hybrid. In so small a cell such a hole's exchange with itself and the size correction tend to make its level too deep, and it may really be shallow. The levels beside a charge of +1 aren't settled.", "At each structure's end our DFT code searched for a lower electronic state, with the net spin free. The atoms were held in that search, so it can miss a state that is lower only once they have moved. For the states that count it found none more than 0.03 eV lower.", "With r²SCAN, VASP also relaxed the states that are stable or nearly so in a larger supercell, of 96 atoms whose images lie 13.5 Å apart, and corrected them likewise. That changed their energies by +0.35 eV at +2, +0.34 eV at 0, +0.25 eV at −1 and +0.20 eV at −2. In that cell they and the perfect crystal were last relaxed with four k-points in place of one, which by itself changed their energies by up to 0.24 eV, except that a state with a trapped or a widely spread carrier kept one, and takes that change from a state without it. DD-RSH-CAM wasn't run in that cell, and its energies at those charges are given the same changes. Any other charge takes the change of the nearest one that was repeated.", "As the Fermi level rises through the gap, the defect's charge seems to go from +1 to 0, then −1, then −2. (+1/0) isn't settled, and came out 0.20 eV above the valence-band top and 0.67 eV below the conduction-band bottom. (0/−1) lies 0.63 eV above the valence-band top and 0.23 eV below the conduction-band bottom. (−1/−2) lies 0.86 eV above the valence-band top and 0.00 eV below the conduction-band bottom.", "Counting from the valence-band top, the study from r²SCAN's energies, in HSE06's gap of 0.9 eV, has (0/−1) at 0.70 eV; (−1/−2) at 0.92 eV. That puts (0/−1) 0.22 eV and (−1/−2) 0.00 eV below HSE06's conduction-band bottom.", "At a charge of −2, it has 5 Si at 2.89 to 3.38 Å and 2 Ge at 2.94 Å, where Si had 2 Si at 2.36 Å and 2 Ge at 2.39 Å, and lies 1.0 Å off the site, and one Ge atom has moved 1.5 Å away from the defect's site. At a charge of −1, with one unpaired electron, it has 3 Ge at 3.00 to 3.63 Å and 7 Si at 3.00 to 3.60 Å, where Si had 2 Si at 2.36 Å and 2 Ge at 2.39 Å, and lies 1.1 Å off the site, and one Si atom has moved 1.2 Å away from the defect's site. At a charge of 0, it has 2 Ge at 2.93 to 3.02 Å and 7 Si at 2.93 to 3.57 Å, where Si had 2 Si at 2.36 Å and 2 Ge at 2.39 Å, and lies 1.1 Å off the site, and one Si atom has moved 1.2 Å away from the defect's site. At a charge of +1, with one unpaired electron and 41% of the atoms' spin on two Ge and one Si, it has 6 Si at 2.90 to 3.40 Å and 2 Ge at 2.92 to 3.09 Å, where Si had 2 Si at 2.36 Å and 2 Ge at 2.39 Å, and lies 1.1 Å off the site, and one Si atom has moved 1.1 Å away from the defect's site.", "The defect's own relaxation in DD-RSH-CAM gained 0.02 eV at +2, 0.01 eV at +1, 0.02 eV at 0, 0.02 eV at −1 and 0.02 eV at −2. At a charge of +1 a carrier has a wide orbital, which in so small a cell gains up to 0.16 eV too much by exchange with itself, so it may be bound that much less.", "At a charge of −1 the defect can capture a hole from the valence-band top, which frees 0.63 eV. The atoms then move, by 1.9 amu^½ Å in mass-weighted distance, and give 0.05 eV to phonons, so the emission peaks at 0.58 eV. They relax too little within the cell for the phonons' energy to be told from noise, but by a classical estimate the band is 0.12 eV wide at half its height at 300 K. As it came, that energy is 25 meV, for a Huang–Rhys factor of 2.0, which is only for information. The two states' parabolas cross 1.7 eV up, which is the classical barrier to capture without light. Any error in DD-RSH-CAM's gap passes into these energies. With so little relaxation the barrier can't be told from noise either. This hybrid's light, as it's calculated here, wasn't checked against measurement.", "The charge −1 is stable by only 0.11 eV, which is within this method's error, so it may not be stable at all."]}, "run_times": ["HSE06 single point, with a search for lower states, in our DFT code, 2 runs (48 atoms): 38 to 65 s each on 8 vCPUs (AMD EPYC).", "HSE06 relaxation, with a search for lower states, in our DFT code, 7 runs (48 atoms): 29 to 710 s each on 8 vCPUs (AMD EPYC, Intel Xeon).", "HSE06 band edges of the host in our DFT code (4 atoms): 4 s on 16 vCPUs (AMD EPYC).", "HSE06 relaxation of the host's own cell in our DFT code (4 atoms): 11 s on 8 vCPUs (Intel Xeon).", "HSE06 band edges of the host in our DFT code (4 atoms): 14 s on 8 vCPUs (Intel Xeon).", "DD-RSH-CAM single point, with a search for lower states, in our DFT code, 2 runs (48 atoms): 68 to 77 s each on 8 vCPUs (AMD EPYC, Intel Xeon).", "DD-RSH-CAM relaxation, with a search for lower states, in our DFT code, 7 runs (48 atoms): 33 to 760 s each on 8 vCPUs (AMD EPYC, Intel Xeon).", "DD-RSH-CAM band edges of the host in our DFT code (4 atoms): 4 s on 16 vCPUs (AMD EPYC).", "DD-RSH-CAM relaxation of the host's own cell in our DFT code (4 atoms): 11 s on 8 vCPUs (AMD EPYC).", "DD-RSH-CAM band edges of the host in our DFT code (4 atoms): 12 s on 8 vCPUs (Intel Xeon).", "HSE06 single point of a reference in our DFT code, 2 runs (1 to 2 atoms): 7 to 14 s each on 8 vCPUs (AMD EPYC, Intel Xeon).", "r²SCAN single point, with a search for lower states, in our DFT code, 4 runs (48 atoms): 25 to 143 s each on 8 vCPUs (AMD EPYC, Intel Xeon).", "r²SCAN single point of a reference in our DFT code, 2 runs (1 to 2 atoms): 2 to 6 s each on 8 vCPUs (AMD EPYC, Intel Xeon).", "G₀W₀ of the host in our DFT code (4 atoms): 14 s on 16 vCPUs (Intel Xeon).", "G₀W₀ of a doped supercell in our DFT code, 2 runs (48 atoms): 28 to 88 s each on 16 vCPUs (Intel Xeon)."]}